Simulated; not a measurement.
{"formula": "Ba2CuAgP2", "space_group": "P-6m2", "property": "plasma frequency and Fermi velocity", "method": {"name": "r²SCAN+rVV10", "program": "The DFT code and BoltzTraP2 26.3.1", "known_error": "In our tests on 28 metals, its plasma frequencies missed the measured ones by 13% in the median and were mostly too high, most of all in the magnets Fe and FeSn, at 1.7 and 2.6 times the measured."}, "notes": ["BoltzTraP2 interpolated the bands from 288 irreducible k-points. The sums over the Fermi surface are at 300 K, without spin–orbit coupling. The plasma frequency is Drude's, unscreened. All electrons are taken to have one mean free path λ, which isn't calculated. Correlations that make electrons heavier are left out."], "caution": "Some of these results are doubtful; see the notes after them.", "values": {"plasma_frequency_eV": 0.45, "rms_fermi_velocity_1e5_m_per_s": 2.52, "resistivity_times_mean_free_path_1e-16_ohm_m2": 678, "lowest_plasma_frequency_eV": 0.28, "highest_plasma_frequency_eV": 0.51, "resistivity_times_mean_free_path_along_best_axis_1e-16_ohm_m2": 550, "resistivity_times_mean_free_path_along_worst_axis_1e-16_ohm_m2": null}, "structure": {"cell": {"a": 4.349, "c": 8.975}, "sites": [["Ba", "2g", 0, 0, 0.2471], ["Cu", "1c", "1/3", "2/3", 0], ["Ag", "1f", "2/3", "1/3", 0.5], ["P", "1d", "1/3", "2/3", 0.5], ["P", "1e", "2/3", "1/3", 0]], "relaxed_in": "r²SCAN+rVV10", "starting_structure": "a calculated one from the Open Quantum Materials Database"}, "ground_state": {"method": "r²SCAN+rVV10", "program": "dft", "energy_above_hull_meV_per_atom": 26, "magnetic_order": "none"}, "notes_on_the_results": {"notes": ["The plasma frequency is 0.51 eV in the ab plane and 0.28 along c, with a root mean square of 0.45. On their own k-mesh, these sums have 0.029 states per eV and atom at the Fermi level.", "The resistivity times λ is 550 × 10⁻¹⁶ Ω m² in the ab plane and 1300 along c, with a harmonic mean of 678. A product of over 999 isn't given as a value, since it is only rough, and the k-mesh's noise can make it far too low.", "In this method it has few carriers, whose number rests on a slight overlap of the bands, so these figures are only rough.", "The remaining notes are on the crystal's structure and ground state.", "The ground state's bands, in r²SCAN+rVV10, touch or overlap only slightly, and that functional can close a real gap."]}, "run_times": {"this_property": ["r²SCAN+rVV10 single point with band energies, 2 runs (6 atoms, 405 k-points): 14 s (bands at 64 k-points) and 15 s (bands at 135 k-points) on 4 vCPUs (AMD EPYC).", "r²SCAN+rVV10 single point with band energies, 3 runs (6 atoms, 405 k-points): from 10 s to 14 s (both of those: bands at 320 k-points) on 16 vCPUs (AMD EPYC), summing to 34 s.", "BoltzTraP2, band interpolation and Boltzmann transport, 3 runs (6 atoms, 4 bands): from 2 s (64 irreducible k-points) to 3 s (288 irreducible k-points) on 4 vCPUs (Intel Xeon), summing to 8 s.", "Together these used 12 vCPU-minutes."]}}